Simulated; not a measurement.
{"material": "amorphous P₀.₆Ti₀.₄O₂.₃ on 4H-SiC", "family": "amorphous insulators on GaN and silicon carbide", "design": {"channel": "4H-SiC", "host": "P", "guest": "Ti", "share": 0.4, "nitrogen": 0}, "what": "one cell of amorphous P₀.₆Ti₀.₄O₂.₃", "formula": "Ti13O76P20", "method": "Quenched from the melt with the learned potential PET-MAD, which also gave the vibrations, and relaxed with its cell in r²SCAN (our DFT code). The gap with vibrations is from one snapshot, so its difference from the gap at rest is noisy. A gap is at Γ. It passes over one filled level for every 20 anions, and up to as many empty ones that are spread over fewer than ten atoms. The optical permittivity is from r²SCAN in VASP.", "check_against_measurements": {"summary": "Barriers for holes were compared with 18 photoemission values from three groups, mostly of simple oxides on GaN. A change of insulator within one group's values was 0.63 eV off, against 1.03 eV for predicting no change, but among the metal oxides alone it was hardly better than predicting no change. Barriers for electrons failed the same check (1.6 eV off, no better than no change), and oxynitrides, the interface's own dipole and the other properties are unchecked.", "properties": {"barrier for holes": {"bar": "missed, with an error in a change of 0.63 eV, where 0.5 was allowed and predicting no change gives 1.03", "least_change_taken_as_resolved": "0.65 eV"}}, "failed": {"barrier for electrons": "an error in a change of 1.63 eV, against a bar of 0.50 and 1.60 for predicting no change"}}, "caveats": ["The hybrid's gaps of these glasses can miss those of real films by about 2 eV either way. Silica's is 9.9 eV against a measured 8.9 (Afanas'ev and Stesmans, 2000), and MgO's barriers on GaN are 2.3 eV for holes and 0.1 for electrons, against a measured 1.2 and 2.8 (Supardan and colleagues, 2019)."], "caution": "Some of these results are doubtful; see the notes after them.", "quench_ps": 14.4, "partly_crystallised": false, "density_g_cm3": 2.355, "optical_permittivity_zz": 2.712, "gap_ev": {"r2scan": 3.527, "hse06": 4.767, "dielectric_dependent_pbe0": 6.77, "dielectric_dependent_pbe0_with_vibrations": 6.632}, "cations": {"P": {"anions_around": 4.0, "median_bond_angstrom": 1.532}, "Ti": {"anions_around": 5.154, "median_bond_angstrom": 1.903}}, "largest_force_left_ev_angstrom": 0.031, "structure_from_learned_potential": {"lattice_angstrom": [[11.977, 0.0, 0.0], [0.0, 11.977, 0.0], [0.0, 0.0, 11.977]], "sites_fractional": [["Ti", 0.9941, 0.2355, 0.6686], ["O", 0.7867, 0.9321, 0.6772], ["O", 0.6828, 0.3246, 0.6332], ["Ti", 0.8211, 0.8258, 0.9601], ["P", 0.4622, 0.5966, 0.8904], ["O", 0.9697, 0.4724, 0.4525], ["O", 0.921, 0.0418, 0.4149], ["P", 0.1874, 0.6423, 0.1812], ["P", 0.1421, 0.8899, 0.8536], ["O", 0.28, 0.8423, 0.5551], ["P", 0.0666, 0.4864, 0.5507], ["O", 0.2131, 0.5155, 0.1743], ["O", 0.7471, 0.1403, 0.2948], ["P", 0.8799, 0.9268, 0.3868], ["P", 0.2219, 0.1533, 0.5692], ["P", 0.2826, 0.2335, 0.3552], ["O", 0.2741, 0.7047, 0.705], ["O", 0.8032, 0.3498, 0.4136], ["P", 0.2437, 0.5908, 0.7799], ["O", 0.5439, 0.1875, 0.5628], ["O", 0.2755, 0.7116, 0.1213], ["O", 0.1299, 0.6094, 0.8277], ["O", 0.8836, 0.0668, 0.1536], ["Ti", 0.9833, 0.6776, 0.7618], ["O", 0.0746, 0.3803, 0.6172], ["O", 0.4751, 0.8098, 0.1239], ["P", 0.8009, 0.8279, 0.6107], ["O", 0.2987, 0.2358, 0.6264], ["O", 0.9751, 0.2308, 0.0564], ["O", 0.6632, 0.6242, 0.2038], ["O", 0.8886, 0.7252, 0.8695], ["O", 0.9682, 0.8477, 0.3462], ["O", 0.3901, 0.2484, 0.4181], ["O", 0.303, 0.9624, 0.1212], ["Ti", 0.6476, 0.6263, 0.525], ["O", 0.9529, 0.2307, 0.5212], ["O", 0.6947, 0.7569, 0.6019], ["O", 0.2757, 0.4949, 0.7132], ["O", 0.816, 0.9539, 0.8922], ["P", 0.8582, 0.4231, 0.8138], ["O", 0.84, 0.1689, 0.9042], ["O", 0.1209, 0.133, 0.6377], ["O", 0.7325, 0.4358, 0.8303], ["O", 0.6122, 0.5464, 0.6518], ["Ti", 0.9882, 0.794, 0.191], ["O", 0.4189, 0.4447, 0.5233], ["O", 0.8984, 0.7538, 0.6433], ["O", 0.8543, 0.7037, 0.2267], ["O", 0.1924, 0.6559, 0.3102], ["P", 0.8401, 0.4677, 0.4331], ["O", 0.5117, 0.6938, 0.8159], ["O", 0.4229, 0.8572, 0.9117], ["P", 0.5014, 0.8287, 0.8173], ["O", 0.4835, 0.3371, 0.709], ["O", 0.5075, 0.489, 0.8511], ["Ti", 0.3386, 0.8376, 0.0501], ["O", 0.0693, 0.8087, 0.7847], ["O", 0.2366, 0.3436, 0.3107], ["O", 0.7168, 0.6946, 0.3903], ["O", 0.4909, 0.6166, 0.0119], ["O", 0.283, 0.141, 0.2709], ["O", 0.2335, 0.9446, 0.3767], ["P", 0.9751, 0.1599, 0.1686], ["O", 0.9009, 0.37, 0.9294], ["O", 0.1685, 0.4979, 0.4712], ["O", 0.592, 0.501, 0.4165], ["O", 0.9171, 0.5315, 0.7939], ["O", 0.2412, 0.9119, 0.7513], ["P", 0.7613, 0.0455, 0.2135], ["Ti", 0.8009, 0.0575, 0.781], ["Ti", 0.8557, 0.1973, 0.4147], ["Ti", 0.5821, 0.7116, 0.0982], ["O", 0.6812, 0.0114, 0.1292], ["O", 0.8181, 0.8705, 0.4853], ["P", 0.3209, 0.943, 0.4681], ["O", 0.6756, 0.1334, 0.719], ["O", 0.1897, 0.195, 0.4492], ["P", 0.4717, 0.5302, 0.4443], ["O", 0.0697, 0.6689, 0.1389], ["P", 0.9405, 0.2412, 0.9278], ["O", 0.1115, 0.886, 0.196], ["O", 0.9487, 0.2311, 0.2684], ["O", 0.2932, 0.0446, 0.5526], ["P", 0.7614, 0.643, 0.2845], ["O", 0.7854, 0.5336, 0.5247], ["O", 0.0354, 0.2343, 0.8469], ["P", 0.6634, 0.1998, 0.6093], ["O", 0.0926, 0.9971, 0.882], ["O", 0.7889, 0.9359, 0.2914], ["O", 0.0882, 0.1049, 0.1734], ["O", 0.4864, 0.6468, 0.4984], ["O", 0.9129, 0.1122, 0.7038], ["O", 0.3312, 0.6092, 0.8836], ["O", 0.3909, 0.5352, 0.3429], ["Ti", 0.2, 0.0013, 0.2245], ["O", 0.4391, 0.9333, 0.4449], ["O", 0.4302, 0.8448, 0.701], ["O", 0.6085, 0.8832, 0.8063], ["Ti", 0.4326, 0.2972, 0.5771], ["Ti", 0.6067, 0.4254, 0.7325], ["P", 0.3034, 0.8261, 0.6807], ["O", 0.0446, 0.5918, 0.6146], ["O", 0.7436, 0.1564, 0.5206], ["O", 0.2105, 0.8296, 0.943], ["O", 0.883, 0.339, 0.7225], ["O", 0.6856, 0.7668, 0.0129], ["O", 0.9205, 0.848, 0.0738], ["O", 0.8171, 0.5252, 0.3159], ["Ti", 0.2406, 0.5018, 0.3341]]}, "structure_after_r2scan": {"lattice_angstrom": [[12.173, 0.039, -0.122], [0.039, 12.135, -0.022], [-0.122, -0.022, 11.733]], "sites_fractional": [["Ti", 0.9954, 0.2365, 0.6706], ["O", 0.7949, 0.9259, 0.6821], ["O", 0.6825, 0.3228, 0.6331], ["Ti", 0.8165, 0.8281, 0.9551], ["P", 0.4614, 0.6005, 0.8844], ["O", 0.9695, 0.4651, 0.4511], ["O", 0.9166, 0.0419, 0.4171], ["P", 0.1894, 0.644, 0.187], ["P", 0.1397, 0.885, 0.8595], ["O", 0.2666, 0.8484, 0.5546], ["P", 0.0654, 0.4818, 0.5513], ["O", 0.2124, 0.5188, 0.1753], ["O", 0.7487, 0.1399, 0.2889], ["P", 0.8778, 0.9287, 0.3854], ["P", 0.2238, 0.1587, 0.5737], ["P", 0.2801, 0.2342, 0.3544], ["O", 0.2661, 0.7085, 0.7038], ["O", 0.8034, 0.3485, 0.4085], ["P", 0.2413, 0.5928, 0.7772], ["O", 0.5468, 0.1854, 0.5602], ["O", 0.2778, 0.712, 0.1309], ["O", 0.1307, 0.6082, 0.8279], ["O", 0.8833, 0.0688, 0.147], ["Ti", 0.9821, 0.6778, 0.7593], ["O", 0.0749, 0.3783, 0.6208], ["O", 0.4774, 0.8084, 0.1307], ["P", 0.8052, 0.826, 0.6085], ["O", 0.3035, 0.2368, 0.632], ["O", 0.975, 0.234, 0.0593], ["O", 0.6703, 0.6253, 0.1975], ["O", 0.882, 0.7311, 0.8587], ["O", 0.9672, 0.8509, 0.349], ["O", 0.3866, 0.2486, 0.4195], ["O", 0.3035, 0.9583, 0.1245], ["Ti", 0.6536, 0.6234, 0.526], ["O", 0.9532, 0.2302, 0.5207], ["O", 0.7027, 0.7534, 0.6039], ["O", 0.2731, 0.5012, 0.7049], ["O", 0.8125, 0.9608, 0.8996], ["P", 0.86, 0.4255, 0.8136], ["O", 0.8415, 0.174, 0.9036], ["O", 0.1246, 0.1416, 0.643], ["O", 0.7361, 0.4351, 0.8321], ["O", 0.6219, 0.5425, 0.6533], ["Ti", 0.9885, 0.7948, 0.1923], ["O", 0.4357, 0.4406, 0.5307], ["O", 0.906, 0.7539, 0.6327], ["O", 0.8592, 0.702, 0.2294], ["O", 0.1951, 0.6532, 0.3187], ["P", 0.8416, 0.464, 0.4307], ["O", 0.5055, 0.6961, 0.807], ["O", 0.4218, 0.853, 0.9138], ["P", 0.4952, 0.8296, 0.8143], ["O", 0.4914, 0.3272, 0.7177], ["O", 0.5064, 0.4943, 0.8442], ["Ti", 0.3403, 0.8338, 0.0559], ["O", 0.0684, 0.8041, 0.7886], ["O", 0.2358, 0.3433, 0.3068], ["O", 0.7218, 0.69, 0.3904], ["O", 0.4939, 0.6226, 0.0077], ["O", 0.2775, 0.1415, 0.2697], ["O", 0.2204, 0.9528, 0.3785], ["P", 0.9738, 0.1582, 0.1687], ["O", 0.9047, 0.3722, 0.9308], ["O", 0.1663, 0.4912, 0.4723], ["O", 0.5955, 0.4998, 0.4119], ["O", 0.9148, 0.534, 0.7966], ["O", 0.2327, 0.9114, 0.7558], ["P", 0.7628, 0.0468, 0.2055], ["Ti", 0.8059, 0.0587, 0.7804], ["Ti", 0.8546, 0.1973, 0.4128], ["Ti", 0.5848, 0.7158, 0.097], ["O", 0.6833, 0.0147, 0.1181], ["O", 0.8122, 0.8734, 0.4817], ["P", 0.31, 0.947, 0.4698], ["O", 0.6813, 0.132, 0.7178], ["O", 0.1902, 0.2001, 0.4512], ["P", 0.4787, 0.5258, 0.4468], ["O", 0.0739, 0.6737, 0.1423], ["P", 0.9404, 0.2445, 0.9284], ["O", 0.1076, 0.8886, 0.1938], ["O", 0.949, 0.2267, 0.2718], ["O", 0.2892, 0.0478, 0.5574], ["P", 0.7668, 0.6411, 0.2823], ["O", 0.789, 0.5291, 0.5242], ["O", 0.0347, 0.2349, 0.8491], ["P", 0.6651, 0.1996, 0.6075], ["O", 0.0878, 0.9885, 0.8925], ["O", 0.7915, 0.9375, 0.283], ["O", 0.0847, 0.1031, 0.1722], ["O", 0.4945, 0.6415, 0.5013], ["O", 0.9157, 0.1123, 0.7035], ["O", 0.3321, 0.6107, 0.8809], ["O", 0.3906, 0.5291, 0.3491], ["Ti", 0.1969, 0.0012, 0.2219], ["O", 0.4246, 0.9329, 0.4431], ["O", 0.4187, 0.8484, 0.6993], ["O", 0.5995, 0.8836, 0.8006], ["Ti", 0.4374, 0.2932, 0.5821], ["Ti", 0.6096, 0.4233, 0.7353], ["P", 0.2936, 0.8283, 0.6818], ["O", 0.0421, 0.5872, 0.6134], ["O", 0.7439, 0.1587, 0.5176], ["O", 0.2117, 0.8246, 0.9477], ["O", 0.8845, 0.3424, 0.7203], ["O", 0.6827, 0.7729, 0.0091], ["O", 0.917, 0.8435, 0.0718], ["O", 0.8197, 0.523, 0.3117], ["Ti", 0.2419, 0.4984, 0.337]]}, "notes_on_the_results": {"known_limit": "Against 12 measured cases on GaN and SiC, ten of this method's conduction edges were within about 0.8 eV, as often high as low. MgO's was about 3 eV too low, and that of an oxide of Al and Ti 1.5 eV too high. So a change in the barrier for electrons between insulators was no better than predicting none. "}, "run_times": ["r²SCAN and HSE06 on the channel's crystal in our DFT code (8 atoms): 8 s on 16 vCPUs (Intel Xeon).", "melt, quench and vibrations of the glass with PET-MAD, 6 runs (109 atoms): 1,399 to 1,584 s each on 4 vCPUs (AMD EPYC, Intel Xeon).", "r²SCAN relaxation of the glass in our DFT code, 6 runs (109 atoms): 301 to 1,093 s each on 16 vCPUs (AMD EPYC, Intel Xeon).", "levels of the glass in our DFT code, once with HSE06 and twice with dielectric-dependent PBE0, 6 runs (109 atoms): 375 to 1,435 s each on 16 vCPUs (AMD EPYC, Intel Xeon).", "melt and quench of the insulator on the channel with PET-MAD, 10 runs (279 atoms): 791 to 1,833 s each on 16 vCPUs (AMD EPYC, Intel Xeon).", "r²SCAN relaxation of the stack in our DFT code, 10 runs (375 atoms): 263 to 806 s each on 16 vCPUs (AMD EPYC, Intel Xeon)."]}